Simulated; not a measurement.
{"series": "Fluorite oxides with 1 Ca on cation sites, 1 anion vacancy and 1 uncompensated anion vacancy, in a cell of 32 formula units, stress-free", "what_changes": "the host", "about": "These values are gathered from the members' own records, and the series may have further members that aren't given here. A pair of members is compared in the methods that have both. The methods disagree on it if two put it in opposite orders, each by more than any stated margin, and it's otherwise too close to tell if one is within that margin. Signs are counted likewise. A percentage is null where the mean size is within the margin. Agreement between methods doesn't show that they're right.", "quantities": [{"quantity": "the monoclinic (P2₁/c) phase's energy over the polar phase's, in meV per formula unit", "methods_and_checks": ["DFT, from structures that the learned potential PET-MAD proposed. Each semilocal functional has its own relaxations, and any other method is a single point on those of r²SCAN+rVV10. The nearest checks against measurements follow, for r²SCAN+rVV10. The tetragonal phase's energy over the monoclinic's at 0 K, against the heats of that change in hot HfO2 and ZrO2: 28% too high on 2 values (mark 30%); the change is 98% off. This missed our marks. Whether the dopants with which one lab found a high remanent polarisation (Y, La, Sr, Ba, Nd, Sm and Er) favour polar over monoclinic HfO2, at 6.25%, more than those with a low one (Al, Ga, In, Mg, Co and Ni): 42 of 42 pairs go the right way. This met our marks. The order within either group wasn't tested. Which way HfO2's phases move with more Y, Sr, Ba, Mg or Ce, against experiment: 5 of 6 go the right way. This met our marks. The wrong one is Mg's."], "members": [{"member": "Hf0.5Zr0.5O2", "r²SCAN+rVV10": -24.0, "r²SCAN": -40.6, "PBEsol": -41.8, "LDA": -28.8, "HSE06": -51.7}, {"member": "HfO2", "r²SCAN+rVV10": -32.0, "r²SCAN": -49.0, "PBEsol": -48.4, "LDA": -37.3, "HSE06": -57.7}, {"member": "ZrO2", "r²SCAN+rVV10": -22.2, "r²SCAN": -37.9, "PBEsol": -40.1, "LDA": -27.2, "HSE06": -49.9}], "agreement": {"margin": 2.0, "all methods": {"on_each_member's_sign": {"agree": 3, "disagree": 0}, "on_each_pair's_order": {"agree": 2, "disagree": 0, "too_close_to_tell": 1}}, "r²SCAN against r²SCAN+rVV10": {"on_each_member's_sign": {"agree": 3, "disagree": 0}, "on_each_pair's_order": {"agree": 2, "disagree": 0, "too_close_to_tell": 1}, "mean_difference": -16.4, "mean_absolute_difference_as_percent_of_the_mean_size": 63.0, "mean_absolute_difference_in_changes_between_members_as_percent_of_their_mean_size": 13.3}, "PBEsol against r²SCAN+rVV10": {"on_each_member's_sign": {"agree": 3, "disagree": 0}, "on_each_pair's_order": {"agree": 2, "disagree": 0, "too_close_to_tell": 1}, "mean_difference": -17.4, "mean_absolute_difference_as_percent_of_the_mean_size": 66.6, "mean_absolute_difference_in_changes_between_members_as_percent_of_their_mean_size": 15.3}, "LDA against r²SCAN+rVV10": {"on_each_member's_sign": {"agree": 3, "disagree": 0}, "on_each_pair's_order": {"agree": 2, "disagree": 0, "too_close_to_tell": 1}, "mean_difference": -5.03, "mean_absolute_difference_as_percent_of_the_mean_size": 19.3, "mean_absolute_difference_in_changes_between_members_as_percent_of_their_mean_size": 5.1}, "HSE06 against r²SCAN+rVV10": {"on_each_member's_sign": {"agree": 3, "disagree": 0}, "on_each_pair's_order": {"agree": 2, "disagree": 0, "too_close_to_tell": 1}, "mean_difference": -27.0, "mean_absolute_difference_as_percent_of_the_mean_size": 103.7, "mean_absolute_difference_in_changes_between_members_as_percent_of_their_mean_size": 20.4}}}, {"quantity": "the tetragonal (P4₂/nmc) phase's energy over the polar phase's, in meV per formula unit", "methods_and_checks": ["DFT, from structures that the learned potential PET-MAD proposed. Each semilocal functional has its own relaxations, and any other method is a single point on those of r²SCAN+rVV10. The nearest checks against measurements follow, for r²SCAN+rVV10. The tetragonal phase's energy over the monoclinic's at 0 K, against the heats of that change in hot HfO2 and ZrO2: 28% too high on 2 values (mark 30%); the change is 98% off. This missed our marks. Whether the dopants with which one lab found a high remanent polarisation (Y, La, Sr, Ba, Nd, Sm and Er) favour polar over monoclinic HfO2, at 6.25%, more than those with a low one (Al, Ga, In, Mg, Co and Ni): 42 of 42 pairs go the right way. This met our marks. The order within either group wasn't tested. Which way HfO2's phases move with more Y, Sr, Ba, Mg or Ce, against experiment: 5 of 6 go the right way. This met our marks. The wrong one is Mg's."], "members": [{"member": "Hf0.5Zr0.5O2", "r²SCAN+rVV10": 30.6, "r²SCAN": 33.9, "PBEsol": 29.1, "LDA": 17.1, "HSE06": 32.3}, {"member": "HfO2", "note": "Its own record lists a doubt. The cell that is listed as tetragonal is so only on average. It has distorted with the cell's own period, and only 43% of the Hf and Zr that could have eight bonds keep them. An undistorted tetragonal phase would lie higher.", "r²SCAN+rVV10": 50.5, "r²SCAN": 50.6, "PBEsol": 46.4, "LDA": 42.3, "HSE06": 46.0}, {"member": "ZrO2", "r²SCAN+rVV10": 10.7, "r²SCAN": 15.5, "PBEsol": 10.9, "LDA": -6.4, "HSE06": 16.4}], "agreement": {"margin": 2.0, "all methods": {"on_each_member's_sign": {"agree": 2, "disagree": 1}, "on_each_pair's_order": {"agree": 3, "disagree": 0}}, "r²SCAN against r²SCAN+rVV10": {"on_each_member's_sign": {"agree": 3, "disagree": 0}, "on_each_pair's_order": {"agree": 3, "disagree": 0}, "mean_difference": 2.73, "mean_absolute_difference_as_percent_of_the_mean_size": 8.9, "mean_absolute_difference_in_changes_between_members_as_percent_of_their_mean_size": 11.8}, "PBEsol against r²SCAN+rVV10": {"on_each_member's_sign": {"agree": 3, "disagree": 0}, "on_each_pair's_order": {"agree": 3, "disagree": 0}, "mean_difference": -1.8, "mean_absolute_difference_as_percent_of_the_mean_size": 6.3, "mean_absolute_difference_in_changes_between_members_as_percent_of_their_mean_size": 10.8}, "LDA against r²SCAN+rVV10": {"on_each_member's_sign": {"agree": 2, "disagree": 1}, "on_each_pair's_order": {"agree": 3, "disagree": 0}, "mean_difference": -12.9, "mean_absolute_difference_as_percent_of_the_mean_size": 42.3, "mean_absolute_difference_in_changes_between_members_as_percent_of_their_mean_size": 22.4}, "HSE06 against r²SCAN+rVV10": {"on_each_member's_sign": {"agree": 3, "disagree": 0}, "on_each_pair's_order": {"agree": 3, "disagree": 0}, "mean_difference": 0.967, "mean_absolute_difference_as_percent_of_the_mean_size": 13.0, "mean_absolute_difference_in_changes_between_members_as_percent_of_their_mean_size": 25.6}}}, {"quantity": "the polar phase's gap, in eV", "methods_and_checks": ["DFT, from structures that the learned potential PET-MAD proposed. Each semilocal functional has its own relaxations, and any other method is a single point on those of r²SCAN+rVV10. The gap counts a defect's level. The nearest checks against measurements follow. The HSE06 gap, against a film of Hf0.5Zr0.5O2: 6% too high on 1 value (mark 10%). This met our marks."], "members": [{"member": "Hf0.5Zr0.5O2", "r²SCAN+rVV10": 1.64, "r²SCAN": 1.67, "PBEsol": 1.34, "LDA": 1.26, "HSE06": 2.32}, {"member": "HfO2", "r²SCAN+rVV10": 1.85, "r²SCAN": 1.9, "PBEsol": 1.59, "LDA": 1.49, "HSE06": 2.52}, {"member": "ZrO2", "r²SCAN+rVV10": 1.62, "r²SCAN": 1.65, "PBEsol": 1.37, "LDA": 1.3, "HSE06": 2.28}], "agreement": {"margin": 0.03, "all methods": {"on_each_member's_sign": {"agree": 3, "disagree": 0}, "on_each_pair's_order": {"agree": 2, "disagree": 1}}, "r²SCAN against r²SCAN+rVV10": {"on_each_member's_sign": {"agree": 3, "disagree": 0}, "on_each_pair's_order": {"agree": 2, "disagree": 0, "too_close_to_tell": 1}, "mean_difference": 0.0367, "mean_absolute_difference_as_percent_of_the_mean_size": 2.2, "mean_absolute_difference_in_changes_between_members_as_percent_of_their_mean_size": 8.7}, "PBEsol against r²SCAN+rVV10": {"on_each_member's_sign": {"agree": 3, "disagree": 0}, "on_each_pair's_order": {"agree": 2, "disagree": 0, "too_close_to_tell": 1}, "mean_difference": -0.27, "mean_absolute_difference_as_percent_of_the_mean_size": 15.9, "mean_absolute_difference_in_changes_between_members_as_percent_of_their_mean_size": 21.7}, "LDA against r²SCAN+rVV10": {"on_each_member's_sign": {"agree": 3, "disagree": 0}, "on_each_pair's_order": {"agree": 2, "disagree": 0, "too_close_to_tell": 1}, "mean_difference": -0.353, "mean_absolute_difference_as_percent_of_the_mean_size": 20.7, "mean_absolute_difference_in_changes_between_members_as_percent_of_their_mean_size": 26.1}, "HSE06 against r²SCAN+rVV10": {"on_each_member's_sign": {"agree": 3, "disagree": 0}, "on_each_pair's_order": {"agree": 2, "disagree": 0, "too_close_to_tell": 1}, "mean_difference": 0.67, "mean_absolute_difference_as_percent_of_the_mean_size": 39.3, "mean_absolute_difference_in_changes_between_members_as_percent_of_their_mean_size": 8.7}}}, {"quantity": "the barrier to uniform reversal by the tetragonal structure, in meV per formula unit", "methods_and_checks": ["DFT, from structures that the learned potential PET-MAD proposed. Each semilocal functional has its own relaxations, and any other method is a single point on those of r²SCAN+rVV10. A barrier is its top over the starting state, so it leaves out the larger climb from any lower structure on the way. Barriers have no measured values. The nearest checks against measurements follow, for r²SCAN+rVV10. The steepest slope of a uniform reversal's energy against its polarisation, on the route where it's least, against the coercive fields along c of (111) HfO2 films with Ce, Y or Zr: 7.7 times as large on 5 values (mark 50%). This missed our marks. Films switch by nuclei and moving walls."], "members": [{"member": "Hf0.5Zr0.5O2", "r²SCAN+rVV10": 51.0, "r²SCAN": 50.0, "PBEsol": 49.1, "LDA": 47.9, "HSE06": 47.4}, {"member": "HfO2", "r²SCAN+rVV10": 73.2, "r²SCAN": 72.6, "PBEsol": 68.5, "LDA": 67.1, "HSE06": 67.3}, {"member": "ZrO2", "r²SCAN+rVV10": 38.0, "r²SCAN": 36.8, "PBEsol": 37.2, "LDA": 35.3, "HSE06": 36.2}], "agreement": {"margin": 2.0, "all methods": {"on_each_member's_sign": {"agree": 3, "disagree": 0}, "on_each_pair's_order": {"agree": 3, "disagree": 0}}, "r²SCAN against r²SCAN+rVV10": {"on_each_member's_sign": {"agree": 3, "disagree": 0}, "on_each_pair's_order": {"agree": 3, "disagree": 0}, "mean_difference": -0.933, "mean_absolute_difference_as_percent_of_the_mean_size": 1.7, "mean_absolute_difference_in_changes_between_members_as_percent_of_their_mean_size": 1.7}, "PBEsol against r²SCAN+rVV10": {"on_each_member's_sign": {"agree": 3, "disagree": 0}, "on_each_pair's_order": {"agree": 3, "disagree": 0}, "mean_difference": -2.47, "mean_absolute_difference_as_percent_of_the_mean_size": 4.6, "mean_absolute_difference_in_changes_between_members_as_percent_of_their_mean_size": 11.1}, "LDA against r²SCAN+rVV10": {"on_each_member's_sign": {"agree": 3, "disagree": 0}, "on_each_pair's_order": {"agree": 3, "disagree": 0}, "mean_difference": -3.97, "mean_absolute_difference_as_percent_of_the_mean_size": 7.3, "mean_absolute_difference_in_changes_between_members_as_percent_of_their_mean_size": 9.7}, "HSE06 against r²SCAN+rVV10": {"on_each_member's_sign": {"agree": 3, "disagree": 0}, "on_each_pair's_order": {"agree": 3, "disagree": 0}, "mean_difference": -3.77, "mean_absolute_difference_as_percent_of_the_mean_size": 7.0, "mean_absolute_difference_in_changes_between_members_as_percent_of_their_mean_size": 11.6}}}, {"quantity": "the barrier to uniform reversal across the cation planes, in meV per formula unit", "methods_and_checks": ["DFT, from structures that the learned potential PET-MAD proposed. Each semilocal functional has its own relaxations, and any other method is a single point on those of r²SCAN+rVV10. A barrier is its top over the starting state, so it leaves out the larger climb from any lower structure on the way. Barriers have no measured values. The nearest checks against measurements follow, for r²SCAN+rVV10. The steepest slope of a uniform reversal's energy against its polarisation, on the route where it's least, against the coercive fields along c of (111) HfO2 films with Ce, Y or Zr: 7.7 times as large on 5 values (mark 50%). This missed our marks. Films switch by nuclei and moving walls."], "members": [{"member": "Hf0.5Zr0.5O2", "r²SCAN+rVV10": 148.6, "r²SCAN": 161.1, "PBEsol": 149.2, "LDA": 146.6, "HSE06": 178.5}, {"member": "HfO2", "r²SCAN+rVV10": 163.0, "r²SCAN": 176.6, "PBEsol": 161.9, "LDA": 156.6, "HSE06": 194.2}, {"member": "ZrO2", "r²SCAN+rVV10": 127.2, "r²SCAN": 140.5, "PBEsol": 130.4, "LDA": 125.2, "HSE06": 162.0}], "agreement": {"margin": 2.0, "all methods": {"on_each_member's_sign": {"agree": 3, "disagree": 0}, "on_each_pair's_order": {"agree": 3, "disagree": 0}}, "r²SCAN against r²SCAN+rVV10": {"on_each_member's_sign": {"agree": 3, "disagree": 0}, "on_each_pair's_order": {"agree": 3, "disagree": 0}, "mean_difference": 13.1, "mean_absolute_difference_as_percent_of_the_mean_size": 9.0, "mean_absolute_difference_in_changes_between_members_as_percent_of_their_mean_size": 3.1}, "PBEsol against r²SCAN+rVV10": {"on_each_member's_sign": {"agree": 3, "disagree": 0}, "on_each_pair's_order": {"agree": 3, "disagree": 0}, "mean_difference": 0.9, "mean_absolute_difference_as_percent_of_the_mean_size": 1.1, "mean_absolute_difference_in_changes_between_members_as_percent_of_their_mean_size": 12.0}, "LDA against r²SCAN+rVV10": {"on_each_member's_sign": {"agree": 3, "disagree": 0}, "on_each_pair's_order": {"agree": 3, "disagree": 0}, "mean_difference": -3.47, "mean_absolute_difference_as_percent_of_the_mean_size": 2.4, "mean_absolute_difference_in_changes_between_members_as_percent_of_their_mean_size": 12.3}, "HSE06 against r²SCAN+rVV10": {"on_each_member's_sign": {"agree": 3, "disagree": 0}, "on_each_pair's_order": {"agree": 3, "disagree": 0}, "mean_difference": 32.0, "mean_absolute_difference_as_percent_of_the_mean_size": 21.9, "mean_absolute_difference_in_changes_between_members_as_percent_of_their_mean_size": 13.7}}}, {"quantity": "the barrier on the lowest free path found, in meV per formula unit", "methods_and_checks": ["DFT, from structures that the learned potential PET-MAD proposed. Each semilocal functional has its own relaxations, and any other method is a single point on those of r²SCAN+rVV10. A barrier is its top over the starting state, so it leaves out the larger climb from any lower structure on the way. On a free path the rows of atoms needn't reverse in step, so its barrier depends on the cell's size. The main method is r²SCAN+rVV10. The other methods have only the saddle that is highest in the main one. Barriers have no measured values. The nearest checks against measurements follow, for r²SCAN+rVV10. The steepest slope of a uniform reversal's energy against its polarisation, on the route where it's least, against the coercive fields along c of (111) HfO2 films with Ce, Y or Zr: 7.7 times as large on 5 values (mark 50%). This missed our marks. Films switch by nuclei and moving walls."], "members": [{"member": "Hf0.5Zr0.5O2", "note": "No value, for a reason that its own record gives."}, {"member": "HfO2", "r²SCAN+rVV10": 55.8, "r²SCAN": 59.9, "PBEsol": 54.3, "LDA": 53.9, "HSE06": 65.6}, {"member": "ZrO2", "note": "Its own record lists a doubt. ", "r²SCAN+rVV10": 30.6, "r²SCAN": 30.6, "PBEsol": 29.8, "LDA": 26.6, "HSE06": 30.1}], "agreement": {"margin": 2.0, "all methods": {"on_each_member's_sign": {"agree": 2, "disagree": 0}, "on_each_pair's_order": {"agree": 1, "disagree": 0}}, "r²SCAN against r²SCAN+rVV10": {"on_each_member's_sign": {"agree": 2, "disagree": 0}, "on_each_pair's_order": {"agree": 1, "disagree": 0}, "mean_difference": 2.05, "mean_absolute_difference_as_percent_of_the_mean_size": 4.7, "mean_absolute_difference_in_changes_between_members_as_percent_of_their_mean_size": 16.3}, "PBEsol against r²SCAN+rVV10": {"on_each_member's_sign": {"agree": 2, "disagree": 0}, "on_each_pair's_order": {"agree": 1, "disagree": 0}, "mean_difference": -1.15, "mean_absolute_difference_as_percent_of_the_mean_size": 2.7, "mean_absolute_difference_in_changes_between_members_as_percent_of_their_mean_size": 2.8}, "LDA against r²SCAN+rVV10": {"on_each_member's_sign": {"agree": 2, "disagree": 0}, "on_each_pair's_order": {"agree": 1, "disagree": 0}, "mean_difference": -2.95, "mean_absolute_difference_as_percent_of_the_mean_size": 6.8, "mean_absolute_difference_in_changes_between_members_as_percent_of_their_mean_size": 8.3}, "HSE06 against r²SCAN+rVV10": {"on_each_member's_sign": {"agree": 2, "disagree": 0}, "on_each_pair's_order": {"agree": 1, "disagree": 0}, "mean_difference": 4.65, "mean_absolute_difference_as_percent_of_the_mean_size": 11.9, "mean_absolute_difference_in_changes_between_members_as_percent_of_their_mean_size": 40.9}}}, {"quantity": "the polarisation that reverses by the tetragonal structure, in μC/cm²", "methods_and_checks": ["DFT, from structures that the learned potential PET-MAD proposed. Each semilocal functional has its own relaxations, and any other method is a single point on those of r²SCAN+rVV10. The nearest checks against measurements follow, for r²SCAN+rVV10. The polarisation by the tetragonal route, against spontaneous ones inferred from Y-doped HfO2 films: 12% off on 3 values (mark 20%). This met our marks. That polarisation, against √3 times the remanent one of (111) HfO2 films with Ce, Y or Zr: 2.1 times as large on 5 values (mark 20%); the changes are 46% off; 2 of 2 go the right way. This missed our marks. A remanent value counts only the part of a film that is polar and switches."], "members": [{"member": "Hf0.5Zr0.5O2", "r²SCAN+rVV10": 48.7, "r²SCAN": 47.1, "PBEsol": 49.6, "LDA": 51.4}, {"member": "HfO2", "r²SCAN+rVV10": 49.6, "r²SCAN": 47.8, "PBEsol": 50.0, "LDA": 52.3}, {"member": "ZrO2", "r²SCAN+rVV10": 48.6, "r²SCAN": 46.7, "PBEsol": 49.5, "LDA": 51.1}], "agreement": {"margin": 0.3, "all methods": {"on_each_member's_sign": {"agree": 3, "disagree": 0}, "on_each_pair's_order": {"agree": 2, "disagree": 0, "too_close_to_tell": 1}}, "r²SCAN against r²SCAN+rVV10": {"on_each_member's_sign": {"agree": 3, "disagree": 0}, "on_each_pair's_order": {"agree": 2, "disagree": 0, "too_close_to_tell": 1}, "mean_difference": -1.77, "mean_absolute_difference_as_percent_of_the_mean_size": 3.6, "mean_absolute_difference_in_changes_between_members_as_percent_of_their_mean_size": 30.0}, "PBEsol against r²SCAN+rVV10": {"on_each_member's_sign": {"agree": 3, "disagree": 0}, "on_each_pair's_order": {"agree": 2, "disagree": 0, "too_close_to_tell": 1}, "mean_difference": 0.733, "mean_absolute_difference_as_percent_of_the_mean_size": 1.5, "mean_absolute_difference_in_changes_between_members_as_percent_of_their_mean_size": 50.0}, "LDA against r²SCAN+rVV10": {"on_each_member's_sign": {"agree": 3, "disagree": 0}, "on_each_pair's_order": {"agree": 2, "disagree": 0, "too_close_to_tell": 1}, "mean_difference": 2.63, "mean_absolute_difference_as_percent_of_the_mean_size": 5.4, "mean_absolute_difference_in_changes_between_members_as_percent_of_their_mean_size": 20.0}}}, {"quantity": "the polarisation that reverses across the cation planes, in μC/cm²", "methods_and_checks": ["DFT, from structures that the learned potential PET-MAD proposed. Each semilocal functional has its own relaxations, and any other method is a single point on those of r²SCAN+rVV10. The nearest checks against measurements follow, for r²SCAN+rVV10. The polarisation by the tetragonal route, against spontaneous ones inferred from Y-doped HfO2 films: 12% off on 3 values (mark 20%). This met our marks. That polarisation, against √3 times the remanent one of (111) HfO2 films with Ce, Y or Zr: 2.1 times as large on 5 values (mark 20%); the changes are 46% off; 2 of 2 go the right way. This missed our marks. A remanent value counts only the part of a film that is polar and switches."], "members": [{"member": "Hf0.5Zr0.5O2", "r²SCAN+rVV10": 66.5, "r²SCAN": 67.7, "PBEsol": 66.3, "LDA": 66.4}, {"member": "HfO2", "r²SCAN+rVV10": 66.5, "r²SCAN": 67.7, "PBEsol": 66.2, "LDA": 66.0}, {"member": "ZrO2", "r²SCAN+rVV10": 65.5, "r²SCAN": 66.7, "PBEsol": 65.2, "LDA": 65.4}], "agreement": {"margin": 0.3, "all methods": {"on_each_member's_sign": {"agree": 3, "disagree": 0}, "on_each_pair's_order": {"agree": 2, "disagree": 0, "too_close_to_tell": 1}}, "r²SCAN against r²SCAN+rVV10": {"on_each_member's_sign": {"agree": 3, "disagree": 0}, "on_each_pair's_order": {"agree": 2, "disagree": 0, "too_close_to_tell": 1}, "mean_difference": 1.2, "mean_absolute_difference_as_percent_of_the_mean_size": 1.8, "mean_absolute_difference_in_changes_between_members_as_percent_of_their_mean_size": 0.0}, "PBEsol against r²SCAN+rVV10": {"on_each_member's_sign": {"agree": 3, "disagree": 0}, "on_each_pair's_order": {"agree": 2, "disagree": 0, "too_close_to_tell": 1}, "mean_difference": -0.267, "mean_absolute_difference_as_percent_of_the_mean_size": 0.4, "mean_absolute_difference_in_changes_between_members_as_percent_of_their_mean_size": 10.0}, "LDA against r²SCAN+rVV10": {"on_each_member's_sign": {"agree": 3, "disagree": 0}, "on_each_pair's_order": {"agree": 2, "disagree": 0, "too_close_to_tell": 1}, "mean_difference": -0.233, "mean_absolute_difference_as_percent_of_the_mean_size": 0.4, "mean_absolute_difference_in_changes_between_members_as_percent_of_their_mean_size": 40.0}}}]}